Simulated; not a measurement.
{"formula": "Ca2Cu6P5", "space_group": "I4/mmm", "property": "surface energy and work function", "of": {"face": "(1 0 7)", "termination": "Cu, with CuP at 0.34 Å beneath it as cut"}, "method": {"name": "r²SCAN on a slab", "program": "dft", "known_error": "In our r²SCAN tests, work functions were 0.2 eV too low on average and up to 0.7 (37 faces of 16 crystals), and five elements' mean surface energies within 21% of measurement; compounds' are untested."}, "notes": ["The surface stress is rough: in our test on one face of a metal, it went from 0.8 to 1.9 N/m with the mesh and the thickness.", "The cut breaks 10.8 Ca–P (3.01 to 3.06 Å), 9.5 Cu–Cu (2.63 to 2.82 Å), 8.1 Ca–Cu (3.07 Å), 8.1 Cu–P (2.36 to 2.39 Å) and 2.7 P–P (2.25 Å) bonds per nm², for the two new faces together.", "The slab is bare and stoichiometric. A learned potential (PET-OMat) chose its cut and starting positions, from which r²SCAN relaxed it. A reconstruction may have been missed, and no other thickness was tried."], "values": {"surface_energy_J_per_m2": 0.63, "work_function_eV": 4.17, "tensile_surface_stress_averaged_over_directions_N_per_m": 1.3, "outer_atoms_move_out_from_slab_middle_A": {"Cu": -0.6}}, "structure": {"cell": {"a": 3.984, "c": 24.501}, "sites": [["Ca", "4e", 0, 0, 0.149], ["Cu", "4d", 0, 0.5, 0.25], ["Cu", "8g", 0, 0.5, 0.0536], ["P", "2a", 0, 0, 0], ["P", "4e", 0, 0, 0.3024], ["P", "4e", 0, 0, 0.3944]], "relaxed_in": "r²SCAN", "starting_structure": "a calculated one from the Materials Project", "slab": {"atoms": 52, "thickness_A": 10.5, "surface_cell": {"a": 3.98, "b": 18.67, "gamma": 96.1}}}, "ground_state": {"method": "r²SCAN", "program": "dft", "energy_above_hull_meV_per_atom": 1, "magnetic_order": "none"}, "run_times": {"this_property": ["The learned potential PET-OMat, first guess at the structure, which DFT may not use (13 atoms): 14 s on 4 vCPUs (AMD EPYC).", "The learned potential PET-OMat, screening and relaxations of candidate slabs, 4 runs: from 30 s (at most 112 atoms, 1 face) to 4.4 min (at most 112 atoms, 13 faces) on 16 vCPUs, summing to 9.0 min.", "r²SCAN relaxation in a fixed cell (52 atoms, 20 k-points, cell with vacuum, 5 steps): 5 s on one H100 GPU.", "r²SCAN single point, 2 runs: 4.3 min (13 atoms, 1,050 k-points) and 7.4 min (52 atoms, 42 k-points, cell with vacuum) on 4 vCPUs (Intel Xeon).", "r²SCAN relaxation in a fixed cell, 3 runs (cell with vacuum): from 32 s (26 atoms, 49 k-points, 4 steps) to 69 s (39 atoms, 30 k-points, 6 steps) on 16 vCPUs (AMD EPYC), summing to 2.3 min.", "r²SCAN single point, 5 runs: from 33 s (26 atoms, 100 k-points, cell with vacuum) to 86 s (39 atoms, 70 k-points, cell with vacuum) on 16 vCPUs (AMD EPYC), summing to 4.6 min.", "Together these used 5.0 vCPU-hours and 5 s of an H100.", "These runs were for 4 cuts of its faces together."]}}